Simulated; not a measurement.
{"formula": "Zr2ZnSi", "space_group": "P2_1/m", "property": "Bader charges", "method": {"name": "r²SCAN, with Bader's analysis of the density", "program": "our DFT code", "known_error": "In our tests on over 100 crystals, our DFT code's and VASP's mean charges of an element differed by 0.01 e in the median, and by about 0.3 e at most, in perchlorates, where our DFT code's match a calculation with all the electrons."}, "notes": ["A Bader charge is not an oxidation state: in a salt it's usually smaller, and in an alloy it also counts how the atoms share the space.", "Our own script averages the atoms' charges, and gives any maximum of the density on a bond between two like atoms of a non-metal or metalloid to those atoms.", "Electrons between the atoms, as in an electride, count as an atom's unless the density has a maximum there."], "values": {"mean_charges_e": {"Zr": 1.39, "Zn": -1.17, "Si": -1.61}, "mean_basin_volumes_Å3": {"Zr": 15.9, "Zn": 19.4, "Si": 22.4}}, "structure": {"cell": {"a": 5.407, "b": 3.766, "c": 7.702, "beta": 110.05}, "sites": [["Zr", "2e", 0.2091, 0.25, 0.4249], ["Zr", "2e", 0.724, 0.25, 0.9307], ["Zn", "2e", 0.6302, 0.25, 0.2887], ["Si", "2e", 0.1385, 0.25, 0.7896]], "relaxed_in": "r²SCAN", "starting_structure": "a calculated one from the Alexandria database"}, "ground_state": {"method": "r²SCAN", "program": "our DFT code", "energy_above_hull_meV_per_atom": 38, "magnetic_order": "none"}, "run_times": {"this_property": ["Our DFT code, r²SCAN single point with Bader charges (8 atoms, 630 k-points): 14 s on 16 vCPUs (AMD EPYC)."]}}